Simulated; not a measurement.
{"formula": "CaMg2Cu", "space_group": "P4/nmm", "property": "orbital make-up of the electronic states", "method": {"name": "r²SCAN, with Löwdin's projections of the states", "program": "our DFT code", "known_error": "In our tests on 61 crystals, our DFT code and VASP agreed within 0.05 eV on a centre and 1 point on a share nine times in ten, but another choice of orbitals often changes a share by 10 to 60% of itself, and typically moves a centre by 0.1 eV, or by 0.3 for an early metal's d and 0.7 for a metal's p."}, "notes": ["Our DFT code projects the states on free atoms' orbitals, made orthogonal by Löwdin's method, and our own script averages over energy, so counts and shares are approximate.", "A shell's centre is the mean energy of the middle 80% of its filled states, over all its element's atoms, and its marks are the means around their 10% and 90% points. Its count includes its share of the bonds, so a formally empty shell has one too.", "Energies are from the Fermi level, and states are counted down to −12 eV. A shell may have gaps between its marks, so its centre is a mean and needn't be a level. Weight in a distant band can pull a mark far out, and the centre too.", "Densities of states are of both spins, and are converged to about 5%, except beside narrow peaks and in dips. Those at the Fermi level are averaged over about 0.1 eV, so beside a steep edge they take in its tail.", "The empty d shell of Ca is projected on for the shares, and not for the counts.", "The d shell of Ca is wide enough to take in part of the neighbours' states, so its weight at the Fermi level can be too high."], "caution": "Some of these results are doubtful; see the notes after them.", "values": {"filled_shells": {"Cu 3d": {"electrons_per_atom": 9.9, "centre_eV": -3.03, "lower_mark_eV": -3.3, "upper_mark_eV": -2.8}}, "states_at_the_fermi_level_per_eV_per_atom": 0.53, "mean_states_per_eV_per_atom_in_ranges_from_the_fermi_level": {"−1.5 to 0 eV": 0.42, "−0.3 to 0 eV": 0.55, "0 to 0.3 eV": 0.55, "0 to 1.5 eV": 0.51}, "shares_at_the_fermi_level_percent": {"Ca 3d": 29, "Cu 3d": 3, "the rest": 68}, "states_at_the_fermi_level_per_eV_per_atom_of_its_element": {"Ca 3d": 0.62, "Cu 3d": 0.057}}, "structure": {"origin_choice": 2, "cell": {"a": 4.14, "c": 10.874}, "sites": [["Ca", "2c", 0.25, 0.25, 0.2538], ["Mg", "2a", 0.75, 0.25, 0], ["Mg", "2c", 0.25, 0.25, 0.5759], ["Cu", "2c", 0.25, 0.25, 0.833]], "relaxed_in": "r²SCAN", "starting_structure": "a calculated one from the Alexandria database"}, "ground_state": {"method": "r²SCAN", "program": "our DFT code", "energy_above_hull_meV_per_atom": 72, "magnetic_order": "none"}, "notes_on_the_results": {"notes": ["Within 1.5 eV of the Fermi level the density of states, per eV and atom and averaged over about 0.1 eV, is highest (0.86) at the upper end of that range. Within 1.5 eV of the Fermi level it is lowest (0.34) at −1.30 eV.", "The rest of the states lies in shells that aren't named, such as most elements' outer s, or in no orbital, as between the atoms. At the Fermi level it is so large that the named shells are a poor description. Most metals' empty p shells aren't projected on, so their neighbours' counts and shares take in part of that weight.", "The remaining notes are on the crystal's structure and ground state.", "Another structure of this formula, one from OQMD in space group Cmcm, lies 59 meV per atom below the crystal."]}, "run_times": {"this_property": ["Our DFT code, r²SCAN single point with density of states, 2 runs (8 atoms, 324 k-points, 1,536-point k-mesh for the density of states): 13 to 20 s each on 16 vCPUs (Intel Xeon).", "Of these, the runs added for the analysis of the shells (methods run: r²SCAN) used 5.3 vCPU-minutes.", "Of these, the runs added for the analysis of the Fermi level (methods run: r²SCAN) used 3.5 vCPU-minutes.", "A calculation may also rest on runs that weren't added for it."]}}